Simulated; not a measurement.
{"material": "HfO2 with Ca on 3.12% of the cation sites and compensating vacancies on 1.56% of the O sites, as a (111) film at 0% biaxial strain", "series": ["Fluorite oxides with 1 Ca on cation sites and 1 anion vacancy, in a cell of 32 formula units, as a (111) film at 0% strain: the host changes", "HfO2 with 1 X on cation sites and 1 anion vacancy, in a cell of 32 formula units, as a (111) film at 0% strain: the element X changes", "HfO2 with n Ca on cation sites and n anion vacancies, in a cell of 32 formula units, as a (111) film at 0% strain: the number n changes", "HfO2 with 1 Ca on cation sites and 1 anion vacancy, in a cell of 32 formula units, as a (111) film: the strain changes"], "method": "Plane-wave PAW DFT in our DFT code, with static nuclei, in a neutral periodic cell of 32 formula units, Hf31CaO63. Structures were searched with the learned potential PET-MAD, which also proposed the steps, and relaxed on r²SCAN+rVV10's forces at the k-point (¼, ¼, ¼). Values in r²SCAN, PBEsol and LDA are each relaxed again in that functional, on its own lattice, and HSE06's are single points on the r²SCAN+rVV10 structures. Energies, gaps and charges are taken on four k-points that include Γ, after a search for lower electronic states, which also tries spin in the main method, and in the others if the gap is narrow. A gap is between the last filled and the first empty level there, a defect's included. The smooth cutoff is centred at 570 eV, or 510 eV in HSE06. The film is a bulk cell with no surfaces, whose plane is held at this strain from the same composition's stress-free polar phase (positive is tensile). It can stretch and shear out of that plane. The polar phase's long axis is a, its polar and spacer layers alternate along b, and its polar axis is c. Space groups are those of the pure oxides. Each phase was tested for a plateau by relaxing its atoms further, towards 0.001 eV/Å, and then its cell if they moved, and any fall of over 0.5 meV per formula unit was kept. The cations are in one fixed quasi-random arrangement. Coordinations are Hoppe's effective ones, with their weighted bond lengths. PET-MAD tried each compensating vacancy or guest anion on each site in turn, separately in each stress-free phase. The search for the tetragonal phase leans against forms in which Hf and Zr lose their eighth bond, and of two searches for a sevenfold phase, one that keeps it whole is preferred to one that half collapses. Each rival phase is clamped to the same plane, in the lowest of the orientations that fit it best. The polar phase has the film's named orientation, and is listed again in its own lowest one, which is the fair match for its rivals. Lattices are in the first one's axes. The orientations that are tried follow the pure phase's shape and symmetry, so with dopants or vacancies an untried one can lie lower. The other methods keep the main one's orientations, which needn't be their lowest, as the functionals differ in how far they favour a denser one. A phase that wasn't found may last in an orientation that fits less well. Two cells' levels are lined up by the mean electrostatic potential at their O atoms. There is no vibrational, surface or interface energy.", "known_errors": ["The checks against measurements give mean differences, for r²SCAN+rVV10 unless another method is named. Our marks were set beforehand. A value's is in brackets, and changes between compositions or stresses have to be within 50% of their size, with 80% going the right way.", "The polar phase's lattice constants, against measured ones of HfO2 with Ce, Y or Zr and of ZrO2: 0.6% off on 16 values (mark 1%). This met our marks.", "The HSE06 gap, against a film of Hf0.5Zr0.5O2: 6% too high on 1 value (mark 10%). This met our marks.", "The tetragonal phase's energy over the monoclinic's at 0 K, against the heats of that change in hot HfO2 and ZrO2: 28% too high on 2 values (mark 30%); the change is 98% off. This missed our marks.", "Whether the dopants with which one lab found a high remanent polarisation (Y, La, Sr, Ba, Nd, Sm and Er) favour polar over monoclinic HfO2, at 6.25%, more than those with a low one (Al, Ga, In, Mg, Co and Ni): 42 of 42 pairs go the right way. This met our marks. The order within either group wasn't tested.", "Which way HfO2's phases move with more Y, Sr, Ba, Mg or Ce, against experiment: 5 of 6 go the right way. This met our marks. The wrong one is Mg's.", "Other dopants weren't checked, nor the effects of vacancies or strain.", "VASP's r²SCAN+rVV10 differs by 6% on 23 energies (of 36 meV per formula unit on average).", "In undoped crystals, on 33 energies (of 47 meV per formula unit on average), the differences from the RPA are 6% for r²SCAN+rVV10, 33% for r²SCAN, 13% for PBEsol, 35% for LDA and 50% for HSE06.", "A doped cell's stress-free phases are searched twice, the second time harder. So a lower form may remain.", "Another quasi-random arrangement of the dopants changed 84 energies between phases by 24% on average, and 28 meV per formula unit at most."], "doubts": ["Some of these results are doubtful; see the notes after them."], "energy_over_the_polar_phase_meV_per_formula_unit": {"monoclinic (P2₁/c)": {"r²SCAN+rVV10": 48.2, "r²SCAN": 27.3, "PBEsol": 37.8, "LDA": 59.8, "HSE06": 13.2, "methods_agree_on_the_sign": "yes"}, "antipolar orthorhombic (Pbca)": {"r²SCAN+rVV10": -16.8, "r²SCAN": -13.6, "PBEsol": -13.9, "LDA": -15.4, "HSE06": -12.6, "methods_agree_on_the_sign": "yes"}, "tetragonal (P4₂/nmc)": {"r²SCAN+rVV10": 53.5, "r²SCAN": 54.0, "PBEsol": 49.0, "LDA": 39.8, "HSE06": 49.1, "methods_agree_on_the_sign": "yes"}, "best-oriented polar": {"r²SCAN+rVV10": 0.0, "r²SCAN": 0.0, "PBEsol": 0.0, "LDA": 0.0, "HSE06": 0.0, "methods_agree_on_the_sign": "too close to tell"}}, "lowest_of_these": {"r²SCAN+rVV10": "antipolar", "r²SCAN": "antipolar", "PBEsol": "antipolar", "LDA": "antipolar", "HSE06": "antipolar"}, "changes": {"from": "HfO2 with Ca on 3.12% of the cation sites and compensating vacancies on 1.56% of the O sites, stress-free", "the monoclinic (P2₁/c) phase's energy over that of the polar phase in the film's named orientation, in meV per formula unit": {"r²SCAN+rVV10": 86.6, "r²SCAN": 82.8, "PBEsol": 92.3, "LDA": 103.0, "HSE06": 77.7, "methods_agree_on_the_sign": "yes"}, "the antipolar orthorhombic (Pbca) phase's energy over that of the polar phase in the film's named orientation, in meV per formula unit": {"r²SCAN+rVV10": 0.9, "r²SCAN": 0.9, "PBEsol": 0.9, "LDA": 0.8, "HSE06": -0.3, "methods_agree_on_the_sign": "too close to tell"}, "the tetragonal (P4₂/nmc) phase's energy over that of the polar phase in the film's named orientation, in meV per formula unit": {"r²SCAN+rVV10": -3.9, "r²SCAN": 1.9, "PBEsol": -4.3, "LDA": -5.7, "HSE06": -5.0, "methods_agree_on_the_sign": "too close to tell", "note": "The other case's record lists a doubt on this."}, "the polar phase's gap, in eV": {"r²SCAN+rVV10": 0.0, "r²SCAN": -0.01, "PBEsol": 0.0, "LDA": 0.0, "HSE06": 0.0, "methods_agree_on_the_sign": "too close to tell"}, "the polar phase's last filled and first empty levels, in eV": {"HSE06": [0.0, 0.0]}}, "phases": {"polar orthorhombic (Pca2₁)": {"search": "PET-MAD relaxed 17 starts, of which 17 kept this phase, and r²SCAN+rVV10 refined 1.", "r²SCAN+rVV10": {"a_b_c_A": [5.235, 5.025, 5.063], "volume_per_cation_site_A3": 33.29, "by_element": {"Ca": {"coordination": 5.9, "bond_A": 2.293, "bader_charge_e": 1.58}, "Hf": {"coordination": 6.7, "bond_A": 2.128, "bader_charge_e": 2.73}, "O": {"coordination": 3.4, "bond_A": 2.13, "bader_charge_e": -1.37}}, "mean_anion_shifts_from_fluorite_A": {"tetragonal_along_a": 0.342, "polar_along_c": 0.276, "antipolar_along_c": 0.276}, "mean_stress_in_the_plane_GPa": 0.2, "rms_shift_from_the_pure_phase_A": 0.08}, "r²SCAN": {"a_b_c_A": [5.25, 5.036, 5.078]}, "PBEsol": {"a_b_c_A": [5.232, 5.024, 5.061]}, "LDA": {"a_b_c_A": [5.185, 4.984, 5.016]}, "gap_eV": {"r²SCAN+rVV10": 4.05, "r²SCAN": 4.13, "PBEsol": 3.64, "LDA": 3.59, "HSE06": 5.21}, "lowest_sites_found": [{"what": "anion vacancy", "bonded_sites": ["Ca", "Hf", "Hf"], "nearest_dopant_A": 2.0}]}, "monoclinic (P2₁/c)": {"search": "PET-MAD relaxed 18 starts, of which 18 kept this phase, and r²SCAN+rVV10 refined 2.", "r²SCAN+rVV10": {"a_b_c_A": [5.053, 5.159, 5.391], "angles_deg": [85.0, 88.4, 90.5], "volume_per_cation_site_A3": 34.99, "by_element": {"Ca": {"coordination": 5.7, "bond_A": 2.28, "bader_charge_e": 1.58}, "Hf": {"coordination": 6.2, "bond_A": 2.11, "bader_charge_e": 2.73}, "O": {"coordination": 3.2, "bond_A": 2.116, "bader_charge_e": -1.37}}, "mean_stress_in_the_plane_GPa": 2.4}, "r²SCAN": {"a_b_c_A": [5.065, 5.173, 5.414], "angles_deg": [84.9, 88.3, 90.5]}, "PBEsol": {"a_b_c_A": [5.055, 5.16, 5.392], "angles_deg": [85.0, 88.3, 90.4]}, "LDA": {"a_b_c_A": [5.014, 5.12, 5.335], "angles_deg": [85.1, 88.3, 90.4]}, "gap_eV": {"r²SCAN+rVV10": 4.27, "r²SCAN": 4.35, "PBEsol": 3.87, "LDA": 3.81, "HSE06": 5.43}, "last_filled_and_first_empty_levels'_shifts_from_the_polar_phase_eV": {"HSE06": [-0.05, 0.17]}, "lowest_sites_found": [{"what": "anion vacancy", "bonded_sites": ["Ca", "Hf", "Hf"], "nearest_dopant_A": 2.1}]}, "antipolar orthorhombic (Pbca)": {"search": "PET-MAD relaxed 21 starts, of which 21 kept this phase, and r²SCAN+rVV10 refined 3.", "r²SCAN+rVV10": {"a_b_c_A": [5.233, 5.008, 5.067], "angles_deg": [90.1, 90.0, 90.2], "volume_per_cation_site_A3": 33.2, "by_element": {"Ca": {"coordination": 6.0, "bond_A": 2.302, "bader_charge_e": 1.58}, "Hf": {"coordination": 6.7, "bond_A": 2.132, "bader_charge_e": 2.73}, "O": {"coordination": 3.4, "bond_A": 2.133, "bader_charge_e": -1.37}}, "mean_stress_in_the_plane_GPa": 1.2}, "r²SCAN": {"a_b_c_A": [5.245, 5.022, 5.082], "angles_deg": [90.1, 90.0, 90.2]}, "PBEsol": {"a_b_c_A": [5.231, 5.007, 5.066], "angles_deg": [90.1, 90.0, 90.2]}, "LDA": {"a_b_c_A": [5.188, 4.965, 5.021], "angles_deg": [90.1, 89.9, 90.1]}, "gap_eV": {"r²SCAN+rVV10": 4.29, "r²SCAN": 4.46, "PBEsol": 3.86, "LDA": 3.77, "HSE06": 5.45}, "last_filled_and_first_empty_levels'_shifts_from_the_polar_phase_eV": {"HSE06": [-0.09, 0.15]}, "lowest_sites_found": [{"what": "anion vacancy", "bonded_sites": ["Ca", "Hf", "Hf"], "nearest_dopant_A": 2.0}]}, "tetragonal (P4₂/nmc)": {"search": "PET-MAD relaxed 19 starts, of which 11 kept this phase, and r²SCAN+rVV10 refined 2.", "r²SCAN+rVV10": {"a_b_c_A": [5.165, 5.079, 5.065], "angles_deg": [89.3, 90.8, 90.2], "volume_per_cation_site_A3": 33.21, "by_element": {"Ca": {"coordination": 6.5, "bond_A": 2.336, "bader_charge_e": 1.59}, "Hf": {"coordination": 6.6, "bond_A": 2.132, "bader_charge_e": 2.73}, "O": {"coordination": 3.4, "bond_A": 2.136, "bader_charge_e": -1.37}}, "mean_stress_in_the_plane_GPa": 0.1, "rms_shift_from_the_pure_phase_A": 0.27, "share_of_Hf_and_Zr_with_eight_bonds_of_those_that_vacancies_allow": 0.37}, "r²SCAN": {"a_b_c_A": [5.186, 5.09, 5.077], "angles_deg": [89.4, 90.8, 90.1]}, "PBEsol": {"a_b_c_A": [5.159, 5.079, 5.063], "angles_deg": [89.3, 90.8, 90.2]}, "LDA": {"a_b_c_A": [5.099, 5.03, 5.026], "angles_deg": [89.3, 90.9, 90.4]}, "gap_eV": {"r²SCAN+rVV10": 4.64, "r²SCAN": 4.64, "PBEsol": 4.13, "LDA": 4.13, "HSE06": 5.8}, "last_filled_and_first_empty_levels'_shifts_from_the_polar_phase_eV": {"HSE06": [0.03, 0.61]}, "lowest_sites_found": [{"what": "anion vacancy", "bonded_sites": ["Ca", "Hf", "Hf", "Hf"], "nearest_dopant_A": 2.0}]}, "non-polar orthorhombic (Pbcn)": {"search": "PET-MAD relaxed 2 starts, of which 0 kept this phase, and r²SCAN+rVV10 refined 1.", "not_found": "In r²SCAN+rVV10 it relaxed to a structure nearer to the monoclinic phase. It ended 0.19 Å rms from the pure monoclinic phase, with 0 atoms over 0.7 Å from its sites, and 35% of the way to the Pbcn phase. That end lies at +43.6 meV per formula unit from the polar phase."}, "best-oriented polar": {"search": "PET-MAD relaxed 22 starts, of which 22 kept this phase, and r²SCAN+rVV10 refined 2.", "r²SCAN+rVV10": {"a_b_c_A": [5.235, 5.025, 5.063], "volume_per_cation_site_A3": 33.29, "by_element": {"Ca": {"coordination": 5.9, "bond_A": 2.293, "bader_charge_e": 1.58}, "Hf": {"coordination": 6.7, "bond_A": 2.128, "bader_charge_e": 2.73}, "O": {"coordination": 3.4, "bond_A": 2.13, "bader_charge_e": -1.37}}, "mean_stress_in_the_plane_GPa": 0.2}, "r²SCAN": {"a_b_c_A": [5.25, 5.036, 5.078]}, "PBEsol": {"a_b_c_A": [5.232, 5.024, 5.061]}, "LDA": {"a_b_c_A": [5.185, 4.984, 5.016]}, "gap_eV": {"r²SCAN+rVV10": 4.05, "r²SCAN": 4.13, "PBEsol": 3.64, "LDA": 3.59, "HSE06": 5.21}, "last_filled_and_first_empty_levels'_shifts_from_the_polar_phase_eV": {"HSE06": [0.0, 0.0]}}}, "r²SCAN+rVV10_structure_of_the_polar_phase": {"cell_A": [[10.47, 0.007, -0.001], [-0.001, 10.049, -0.001], [-0.001, 0.007, 10.126]], "fractional_positions": {"Ca": "0.0119 0.0076 0.0053", "Hf": "0.0178 0.0094 0.4982; 0.9855 0.2408 0.2475; 0.9854 0.2408 0.7507; 0.0165 0.5127 0.0026; 0.0185 0.5046 0.4963; 0.9851 0.7414 0.2534; 0.9904 0.7328 0.7319; 0.2326 0.0105 0.2505; 0.2318 0.0096 0.7521; 0.2635 0.2393 0.9985; 0.2669 0.2399 0.4999; 0.2349 0.5098 0.2487; 0.2346 0.5067 0.7517; 0.2676 0.7447 0.9995; 0.2698 0.7435 0.5001; 0.5174 0.0110 0.9992; 0.5183 0.0105 0.4991; 0.4827 0.2417 0.2495; 0.4839 0.2402 0.7490; 0.5112 0.5050 0.0014; 0.5169 0.5084 0.5018; 0.4825 0.7425 0.2515; 0.4839 0.7427 0.7499; 0.7365 0.0137 0.2462; 0.7366 0.0116 0.7469; 0.7672 0.2426 0.9997; 0.7686 0.2415 0.4996; 0.7339 0.5062 0.2536; 0.7341 0.5086 0.7536; 0.7484 0.7370 0.0108; 0.7650 0.7426 0.5015", "O": "0.1360 0.1508 0.1298; 0.1183 0.1468 0.3761; 0.1328 0.1434 0.6228; 0.1260 0.1572 0.8694; 0.0659 0.4150 0.1808; 0.1855 0.4098 0.4291; 0.0679 0.4111 0.6785; 0.1852 0.4161 0.9346; 0.1328 0.6495 0.1238; 0.1188 0.6446 0.3748; 0.1354 0.6435 0.6216; 0.1112 0.6471 0.8722; 0.0715 0.9084 0.2025; 0.1884 0.9140 0.4388; 0.0637 0.9108 0.6837; 0.1834 0.9020 0.9216; 0.3844 0.1050 0.1234; 0.3690 0.1058 0.3749; 0.3844 0.1056 0.6243; 0.3694 0.1026 0.8747; 0.3181 0.3418 0.1805; 0.4353 0.3396 0.4322; 0.3172 0.3400 0.6806; 0.4332 0.3387 0.9285; 0.3830 0.6056 0.1264; 0.3680 0.6057 0.3755; 0.3846 0.6052 0.6259; 0.3643 0.6072 0.8754; 0.3204 0.8425 0.1789; 0.4360 0.8412 0.4295; 0.3184 0.8401 0.6801; 0.4396 0.8399 0.9311; 0.6307 0.1467 0.1233; 0.6194 0.1452 0.3728; 0.6336 0.1467 0.6232; 0.6164 0.1444 0.8740; 0.5665 0.4095 0.1811; 0.6840 0.4103 0.4318; 0.5686 0.4120 0.6839; 0.6851 0.4159 0.9333; 0.6284 0.6417 0.1309; 0.6164 0.6461 0.3786; 0.6357 0.6451 0.6292; 0.6112 0.6431 0.8790; 0.5747 0.9054 0.1744; 0.6862 0.9104 0.4272; 0.5693 0.9103 0.6785; 0.6985 0.9111 0.9280; 0.8747 0.1163 0.1293; 0.8698 0.1038 0.3753; 0.8845 0.1064 0.6229; 0.8622 0.1157 0.8689; 0.8186 0.3457 0.1789; 0.9339 0.3396 0.4280; 0.8164 0.3426 0.6780; 0.9303 0.3523 0.9240; 0.8789 0.6076 0.1243; 0.8660 0.6062 0.3757; 0.8843 0.6004 0.6236; 0.8674 0.6423 0.8769; 0.8278 0.8486 0.1645; 0.9352 0.8360 0.4359; 0.8215 0.8408 0.6826"}}, "notes_on_the_results": {"doubts": ["The cell that is listed as the monoclinic phase is strongly distorted, and lies 26% of the way to the polar phase.", "The cell that is listed as tetragonal is so only on average. It has distorted with the cell's own period, and only 37% of the Hf and Zr that could have eight bonds keep them. An undistorted tetragonal phase would lie higher."]}, "run_times": ["one phase's search with PET-MAD, and its r²SCAN+rVV10 relaxations in our DFT code, 10 runs (95 atoms): 480 to 2,834 s each on 4 vCPUs (AMD EPYC).", "tighter r²SCAN+rVV10 relaxations of the phases in our DFT code, 6 runs (95 atoms): 59 to 133 s each on 8 vCPUs (AMD EPYC, Intel Xeon).", "one phase's r²SCAN+rVV10 relaxations in our DFT code as a clamped film, with starts and steps from PET-MAD, 6 runs (95 atoms): 123 to 580 s each on 8 vCPUs (AMD EPYC, Intel Xeon).", "r²SCAN+rVV10 single points in our DFT code, with a search for lower electronic states and Bader charges (95 atoms): 2,484 s on 8 vCPUs (Intel Xeon).", "the phases, bands and saddle relaxed again in r²SCAN, in our DFT code, with steps from PET-MAD (95 atoms): 3,073 s on 8 vCPUs (Intel Xeon).", "tighter r²SCAN relaxations of the phases in our DFT code (95 atoms): 559 s on 8 vCPUs (Intel Xeon).", "r²SCAN single points in our DFT code, with a search for lower electronic states (95 atoms): 798 s on 8 vCPUs (AMD EPYC).", "the phases, bands and saddle relaxed again in PBEsol, in our DFT code, with steps from PET-MAD (95 atoms): 1,105 s on 8 vCPUs (Intel Xeon).", "tighter PBEsol relaxations of the phases in our DFT code (95 atoms): 436 s on 8 vCPUs (Intel Xeon).", "PBEsol single points in our DFT code, with a search for lower electronic states (95 atoms): 215 s on 8 vCPUs (Intel Xeon).", "the phases, bands and saddle relaxed again in LDA, in our DFT code, with steps from PET-MAD (95 atoms): 1,840 s on 8 vCPUs (Intel Xeon).", "tighter LDA relaxations of the phases in our DFT code (95 atoms): 149 s on 8 vCPUs (AMD EPYC).", "LDA single points in our DFT code, with a search for lower electronic states (95 atoms): 471 s on 8 vCPUs (Intel Xeon).", "HSE06 single points in our DFT code, with a search for lower electronic states (95 atoms): 8,683 s on 16 vCPUs (Intel Xeon).", "r²SCAN+rVV10 single points in our DFT code, with a search for lower electronic states (95 atoms): 194 s on 8 vCPUs (AMD EPYC).", "HSE06 single points in our DFT code, with a search for lower electronic states (95 atoms): 74 s on one H100."]}